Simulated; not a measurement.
{"formula": "KTlOs2O8", "space_group": "C2/m", "property": "orbital make-up of the electronic states", "method": {"name": "r²SCAN, with Löwdin's projections of the states", "program": "our DFT code", "known_error": "In our tests on 61 crystals, our DFT code and VASP agreed within 0.05 eV on a centre and 1 point on a share nine times in ten, but another choice of orbitals often changes a share by 10 to 60% of itself, and typically moves a centre by 0.1 eV, or by 0.3 for an early metal's d and 0.7 for a metal's p."}, "notes": ["Our DFT code projects the states on free atoms' orbitals, made orthogonal by Löwdin's method, and our own script averages over energy, so counts and shares are approximate.", "A shell's centre is the mean energy of the middle 80% of its filled states, over all its element's atoms, and its marks are the means around their 10% and 90% points. Its count includes its share of the bonds, so a formally empty shell has one too.", "What a shell has below the lowest energy that is counted, as in the 2s bands of N, O and F, is left out, so its count can be short.", "Energies are from the valence-band top, and states are counted down to −12 eV, or −17 for K 3p and Tl 6s. A shell may have gaps between its marks, so its centre is a mean and needn't be a level. Weight in a distant band can pull a mark far out, and the centre too.", "The shares of the highest filled and the lowest empty state are means over any states that are degenerate with them. Those within 0.3 eV can differ, since a flatter band nearby can outweigh that state.", "The rest of the states lies in shells that aren't named, such as most elements' outer s, or in no orbital, as between the atoms. Most metals' empty p shells aren't projected on, so their neighbours' counts and shares take in part of that weight.", "These states are calculated without spin–orbit coupling, which would split Os 5d and Tl 6p.", "The remaining notes are on the crystal's structure and ground state.", "r²SCAN can choose the wrong magnetic order, or give one to a crystal that really has none."], "caution": "The crystal's structure or ground state is in some doubt; see the notes after the results.", "values": {"filled_shells": {"K 3p": {"electrons_per_atom": 6.0, "centre_eV": -13.51, "lower_mark_eV": -13.6, "upper_mark_eV": -13.4}, "Tl 6s": {"electrons_per_atom": 1.9, "centre_eV": -4.2, "lower_mark_eV": -7.5, "upper_mark_eV": -2.7}, "Tl 6p": {"electrons_per_atom": 0.4, "centre_eV": -5.89, "lower_mark_eV": -7.8, "upper_mark_eV": -2.1}, "Os 5d": {"electrons_per_atom": 4.8, "centre_eV": -7.32, "lower_mark_eV": -7.8, "upper_mark_eV": -3.7}, "O 2p": {"electrons_per_atom": 4.7, "centre_eV": -4.84, "lower_mark_eV": -7.6, "upper_mark_eV": -3.1}}, "shares_within_0.3_eV_of_the_valence_band_top_percent": {"O 2p": 55, "Os 5d": 40, "Tl 6p": 2, "the rest": 4}, "shares_within_0.3_eV_of_the_conduction_band_bottom_percent": {"O 2p": 52, "Os 5d": 42, "Tl 6p": 2, "the rest": 4}, "shares_of_the_highest_filled_state_percent": {"O 2p": 55, "Os 5d": 40, "Tl 6p": 2, "the rest": 3}, "shares_of_the_lowest_empty_state_percent": {"O 2p": 48, "Os 5d": 41, "Tl 6p": 6, "the rest": 4}}, "structure": {"cell": {"a": 10.564, "b": 6.218, "c": 8.141, "beta": 90.04}, "sites": [["K", "2a", 0, 0, 0], ["Tl", "2c", 0, 0, 0.5], ["Os", "4i", 0.3378, 0, 0.1784], ["O", "4i", 0.1823, 0, 0.2505], ["O", "4i", 0.3557, 0, 0.9666], ["O", "8j", 0.096, 0.2589, 0.754]], "relaxed_in": "r²SCAN", "starting_structure": "a calculated one from the Alexandria database"}, "ground_state": {"method": "r²SCAN", "program": "our DFT code", "energy_above_hull_meV_per_atom": 80, "magnetic_order": "antiferromagnetic"}, "notes_on_the_results": {"notes": ["The highest energy at which K 3p holds most of the states is −13.42 eV, and the next band begins 2.15 eV above that.", "The remaining notes are on the crystal's structure and ground state.", "The crystal's relaxation began in space group P-3m1 with 12 atoms in the primitive cell, and didn't keep that symmetry.", "Against the structure on which the magnetic orders were first compared, the lowest one's relaxation strains the crystal by up to 2.2% and shifts atoms by up to 0.24 Å.", "Where a spin is spread over several atoms, as here, the gap in r²SCAN was typically about half of HSE06's in our tests."]}, "run_times": {"this_property": ["Our DFT code, r²SCAN single point with density of states (24 atoms, 6×6×6 k-mesh, 11×11×11 k-mesh for the density of states, spin-polarised): 19 min on 16 vCPUs (Intel Xeon)."]}}